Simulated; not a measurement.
{"formula": "RbTmP4O12", "space_group": "P2_1/c", "property": "point defect", "of": {"defect": "Rb vacancy"}, "method": {"name": "HSE06 supercell at one k-point, with the atoms held where r²SCAN left them after a search in PBEsol, and corrected for its size", "program": "VASP 6.6.1, with our DFT code for the band gap and the permittivities, and pydefect 0.10.1 for the correction", "known_error": "This sort of defect wasn't checked systematically, but donors' levels deeper than 0.1 eV were 0.3 eV from measured ones on average, and anion vacancies' 0.5 eV; it binds localised holes less deeply than our study in r²SCAN, by up to 2 eV in the widest gaps."}, "notes": ["Charges from +1 to −1 were calculated, in a supercell of 72 atoms whose images lie 8.8 Å apart. There, at one mean-value k-point, away from Γ, VASP relaxed five defect structures with PBEsol, and then, with r²SCAN, the best at each charge that the defect held. A relaxation stops, often at its first step in the second functional, once it is predicted to gain under 4 meV more in the first or 8 meV in the second, and that gain is counted. One that runs out of steps may have up to 50 meV left. The size correction (after Kumagai and Oba) uses a static permittivity of 6.1 to 7.3 by axis.", "The remaining notes are on the crystal's structure and ground state.", "Tm is calculated as trivalent, with its 4f electrons held in the core, so their moment and levels are left out. Its PAW file is pslibrary's, regenerated with an added f projector that was set by agreement with VASP.", "Tm's empty 4f level may really lie below the conduction band, and narrow the gap.", "The gap in r²SCAN is usually too narrow, unless a real 4f level lies inside it."], "caution": "Some of these results are doubtful; see the notes after them.", "values": {"host_band_gap_eV": 7.58, "stable_charges": [0, -1], "further_charges_may_be_stable": true, "transition_levels": [{"charges": "0/-1", "above_valence_band_eV": 0.65, "below_conduction_band_eV": 6.93}]}, "structure": {"cell": {"a": 10.199, "b": 8.793, "c": 12.685, "beta": 124.13}, "sites": [["Rb", "4e", 0.2331, 0.0629, 0.0428], ["Tm", "4e", 0.3158, 0.7278, 0.8176], ["P", "4e", 0.0248, 0.0241, 0.2802], ["P", "4e", 0.1985, 0.6128, 0.0247], ["P", "4e", 0.3272, 0.1708, 0.3685], ["P", "4e", 0.3906, 0.0919, 0.7424], ["O", "4e", 0.0364, 0.5508, 0.9011], ["O", "4e", 0.0737, 0.5868, 0.7191], ["O", "4e", 0.1349, 0.5933, 0.3016], ["O", "4e", 0.1555, 0.1571, 0.3455], ["O", "4e", 0.1634, 0.7146, 0.0997], ["O", "4e", 0.269, 0.0469, 0.5967], ["O", "4e", 0.2807, 0.2102, 0.756], ["O", "4e", 0.2973, 0.6727, 0.9818], ["O", "4e", 0.3719, 0.0256, 0.3367], ["O", "4e", 0.4249, 0.5427, 0.325], ["O", "4e", 0.4317, 0.2437, 0.4949], ["O", "4e", 0.4745, 0.6773, 0.7429]], "relaxed_in": "r²SCAN", "starting_structure": "a calculated one from the Materials Project"}, "ground_state": {"method": "r²SCAN", "program": "our DFT code", "energy_above_hull_meV_per_atom": 0, "magnetic_order_without_4f_moments": "none"}, "notes_on_the_results": {"notes": ["VASP then ran HSE06 on two of the defect's structures and on the perfect cell, with the atoms held. Those are the states that were stable in r²SCAN or might become so, and the hybrid hasn't tested any other charge. The valence-band top is the perfect cell's highest level, moved by r²SCAN's step from its k-point to the true top, and the gap of 7.6 eV is HSE06's by our DFT code. The 4f electrons of Tm are held in the core, so any band edge, level or trapping that they would bring is left out.", "As the Fermi level rises through the gap, the defect's charge goes from 0 to −1. (0/−1) lies 0.65 eV above the valence-band top and 6.93 eV below the conduction-band bottom. No positive state was found to be stable in the gap (but no starting structure put a second hole into the first one's distortion).", "Counting from the valence-band top, the study from r²SCAN's energies, in the same gap, has (0/−1) at 1.73 eV. That study's energy at a charge of 0 isn't plain r²SCAN's, whose self-interaction tends to spread a carrier. The trapped hole's energy is taken from its orbital, as calculated in the same structure without that carrier.", "At a charge of −1, its 11 nearest O (at first 2.91 to 3.52 Å away) move about 0.05 Å outwards, and its 2 nearest P (at first 3.50 Å away) move by under 0.05 Å on average. At a charge of 0, with one unpaired electron and 65% of the atoms' spin on one O, its 11 nearest O (at first 2.91 to 3.52 Å away) move by up to 0.1 Å outwards and 0.1 Å inwards, and its 2 nearest P (at first 3.50 Å away) move about 0.05 Å inwards.", "With self-interaction taken out, the study in r²SCAN traps a hole 1.73 eV from the valence-band top, at a charge of 0. Methods can differ by half an eV or more on such a carrier, even on one structure.", "HSE06 often makes so wide a gap too narrow, by a few tenths of an eV or, in the widest, by over 2 eV, so levels may lie further from one edge or both than is given, and one just inside the true gap may be missed."]}, "run_times": {"this_property": ["Our DFT code, r²SCAN single point (72 atoms, 18 k-points): 15 s on 16 vCPUs (AMD EPYC).", "Our DFT code, HSE06 single point with band energies (72 atoms, 8 k-points, bands at 1 k-point): 6.5 min on 32 vCPUs (Intel Xeon).", "Our DFT code, r²SCAN single point with band energies (72 atoms, 24 k-points, bands at 4 k-points): 28 s on 16 vCPUs (Intel Xeon).", "Our DFT code, r²SCAN DFPT Γ-point phonons, permittivity and Born charges with their ground state (72 atoms, 18 k-points): 2.2 h on 16 vCPUs (AMD EPYC).", "pydefect, finite-size charge corrections, 15 runs: 2 to 5 s each on 4 vCPUs, summing to 55 s.", "Its runs, timed or not, include those on the perfect crystal, and the semilocal search for the defect's structures."]}}